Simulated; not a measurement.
{"formula": "TlCrHfSe4", "space_group": "P2/m", "property": "altermagnetism and spin splitting", "method": {"name": "r²SCAN+rVV10", "program": "dft", "known_error": "Its classing of a given order agreed with a second analysis for all 137 antiferromagnets in our tests, so it is as sure as the calculated order and structure."}, "notes": ["The values leave out spin–orbit coupling.", "The remaining notes are on the crystal's structure and ground state.", "Without a U, the gap in r²SCAN+rVV10 of a compound with moments on an open d shell can be several times too narrow.", "With spin–orbit coupling a gap in r²SCAN+rVV10 is usually too narrow, so it needn't be nearer the real one than the gap without.", "r²SCAN+rVV10 can choose the wrong magnetic order, or give one to a crystal that really has none."], "structure": {"cell": {"a": 6.386, "b": 3.762, "c": 7.9, "beta": 91.41}, "sites": [["Tl", "1a", 0, 0, 0], ["Cr", "1c", 0, 0, 0.5], ["Hf", "1h", 0.5, 0.5, 0.5], ["Se", "2m", 0.3337, 0, 0.693], ["Se", "2n", 0.1481, 0.5, 0.3166]], "relaxed_in": "r²SCAN+rVV10", "starting_structure": "a calculated one, made by putting other elements into a structure from the Materials Project or the Crystallography Open Database and relaxing it with the learned potential PET-OMat"}, "values": {"is_altermagnet": false, "largest_spin_moment_within_a_sphere_μB": 2.92}, "ground_state": {"method": "r²SCAN+rVV10", "program": "dft", "energy_above_hull_meV_per_atom": 17, "magnetic_order": "antiferromagnetic"}, "notes_on_the_results": {"notes": ["In the calculated order, spins are parallel out to 3.76 Å, and opposed in all of the Cr–Cr pairs at 6.39 Å and in all at 7.41 Å. The real crystal's pattern can be another.", "It isn't an altermagnet, since a translation takes one spin's atoms to the other's, which makes the two spins' bands the same at every k-point. None of the orders that were searched is one."]}}